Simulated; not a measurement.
{"formula": "NiAuBi3", "space_group": "P2_1/m", "property": "Mössbauer parameters", "of": {"nucleus": "197Au"}, "method": {"name": "r²SCAN+rVV10", "program": "dft", "known_error": "Those of linear gold(I) were 11 to 38% too small, and those of square-planar gold(III) up to 1.9 mm/s off, most of all where the measured one is near zero."}, "notes": ["Spin–orbit coupling is left out, which can move the gradients at and beside Au and Bi. In our tests it moved some heavy elements' by next to nothing, and Bi's in Bi₂Se₃ by over half.", "The line was fitted to shifts from −1.47 to +2.45 mm/s, so one outside that range may be further off."], "values": {"sites": {"Au": {"isomer_shift_mm_per_s": null, "quadrupole_splitting_mm_per_s": -1.11, "Vzz_1e21_V_per_m2": -10.5, "asymmetry": 0.04, "Vzz_axis": "towards a neighbouring Bi"}}}, "structure": {"cell": {"a": 7.746, "b": 4.021, "c": 7.911, "beta": 98.03}, "sites": [["Ni", "2e", 0.073, 0.25, 0.0843], ["Au", "2e", 0.3936, 0.25, 0.7132], ["Bi", "2e", 0.0184, 0.25, 0.715], ["Bi", "2e", 0.3481, 0.25, 0.3381], ["Bi", "2e", 0.7194, 0.25, 0.0208]], "relaxed_in": "r²SCAN+rVV10", "starting_structure": "a calculated one from the Alexandria database"}, "ground_state": {"method": "r²SCAN+rVV10", "program": "dft", "energy_above_hull_meV_per_atom": 14, "magnetic_order": "none"}, "notes_on_the_results": {"notes": ["The parameters are for atoms at rest. Velocities are for the γ ray of 77.3 keV. The splitting has the sign of eQVzz, for the ground level's tabulated quadrupole moment Q of +547 mb (Stone, IAEA, INDC(NDS)-0833, 2021).", "At Au the isomer shift comes out as +3.08 mm/s.", "By Löwdin's projections in the DFT code, Au's d orbitals hold 9.68 electrons, and dxy + dx²−y² − (dxz + dyz)/2 − dz² is +0.05, with z along the axis of Vzz. These counts move charge from anions to cations, so they compare only between sites with like neighbours, and to about 0.03 electron. A positive imbalance makes Vzz more positive, but uneven p orbitals, which aren't counted, often outweigh it.", "The isomer shift is against a source in Pt, from the density at the nucleus by a straight line that is fitted to the measured shifts of 12 sites. It misses those by nearly a fifth of their range, so the shift isn't given as a value."]}, "run_times": {"this_property": ["r²SCAN+rVV10 single point with electric field gradients (10 atoms, 1,620 k-points): 2.5 min on 16 vCPUs (Intel Xeon).", "r²SCAN+rVV10 single point with electric field gradients on a coarser k-mesh as a check (10 atoms, 792 k-points): 3.5 min on 4 vCPUs (Intel Xeon).", "r²SCAN+rVV10 single point (10 atoms, 360 k-points): 21 s on 16 vCPUs (AMD EPYC).", "Together these used 60 vCPU-minutes."]}}